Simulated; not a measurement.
{"formula": "Gd2Y3S6", "space_group": "C2/m", "property": "relaxed structure and formation energy", "method": {"name": "r²SCAN", "program": "dft", "known_error": "On compounds other than oxides and halides in our tests, it missed measured formation enthalpies by 0.06 eV per atom and volumes by 1.6% on average. Its competing phases and elements may have used any of our builds. Put on one zero, their energies agreed within 0.13 meV per atom in nine of ten, but about one magnetic run in fifty ended in another state."}, "notes": ["A learned potential took the relaxation's first steps, and DFT finished it. No distortion of lower symmetry was looked for, except any that an order of spins or orbitals brings, so the crystal may be unstable against one.", "The hull is built from a list of measured and predicted phases of these elements, in the same method. Most of those were relaxed by a learned potential and then loosely by DFT, which in a few left the potential's cell as it was.", "In our tests the cohesive energies of 22 transition metals missed by 0.4 eV per atom on average, and a compound carries its elements' errors in proportion.", "The states at the Fermi level are averaged over about 0.1 eV.", "A label such as Y1 counts that element's sites, in the structure's order.", "Our list of phases has no other structure of this formula, so none was compared.", "r²SCAN can choose the wrong magnetic order in a metal."], "structure": {"cell": {"a": 6.791, "b": 11.751, "c": 6.793, "beta": 109.43}, "sites": [["Gd", "4g", 0, 0.1655, 0], ["Y", "2c", 0, 0, 0.5], ["Y", "4h", 0, 0.3371, 0.5], ["S", "4i", 0.2512, 0, 0.2506], ["S", "8j", 0.2472, 0.1675, 0.7444]], "relaxed_in": "r²SCAN", "before_relaxation": {"source": "a guess, made by putting other elements into another crystal's structure, and relaxing or resizing it with learned potentials", "space_group": "C2/m", "cell": {"a": 6.798, "b": 11.755, "c": 6.818, "beta": 109.34}, "sites": [["Gd", "4g", 0, 0.1665, 0], ["Y", "2c", 0, 0, 0.5], ["Y", "4h", 0, 0.3379, 0.5], ["S", "4i", 0.2503, 0, 0.2505], ["S", "8j", 0.2466, 0.1678, 0.7442]]}}, "values": {"formation_energy_eV_per_atom": -2.355, "energy_above_hull_meV_per_atom": 0, "cohesive_energy_eV_per_atom": 5.82, "band_gap_eV": 0.0, "states_at_fermi_level_per_eV_per_atom": 0.35, "unenhanced_sommerfeld_coefficient_mJ_per_K2_per_mol_of_atoms": 0.82, "density_g_per_cm3": 5.03, "volume_Å3_per_atom": 23.24, "magnetic_order": "antiferromagnetic", "kind_of_order_is_decided_in_this_method": true, "net_moment_μB_per_formula_unit": 0.0, "dimensions_of_bonding": 3, "is_polar": false, "nearest_neighbours_Å": {"Y–S": 2.74, "Gd–S": 2.77}, "neighbours": {"Gd": "6 S (2 at 2.77, 2 at 2.79 and 2 at 2.80 Å) [GdS₆ octahedron]", "Y1": "6 S (4 at 2.76 and 2 at 2.78 Å) [YS₆ octahedron]", "Y2": "6 S (2 at 2.74, 2 at 2.76 and 2 at 2.77 Å) [YS₆ octahedron]", "S1": "3 Y (2 at 2.74 and 1 at 2.78 Å) and 2 Gd at 2.77 Å", "S2": "3 Y (2 at 2.76 and 1 at 2.77 Å) and 2 Gd at 2.79 and 2.80 Å"}, "shortest_distances_of_other_pairs_Å": {"Y–Y": 3.83, "Gd–Gd": 3.89, "Gd–Y": 3.91}, "lowest_mixture_of_other_formulas": [{"formula": "Y5S6", "space_group": "C2/m", "share_of_atoms": 0.429, "formation_energy_eV_per_atom": -2.368, "structure_is_from": "Alexandria"}, {"formula": "Gd6YS8", "space_group": "Fm-3m", "share_of_atoms": 0.39, "formation_energy_eV_per_atom": -2.33, "structure_is_by_analogy": true}, {"formula": "GdY2S4", "space_group": "Pnma", "share_of_atoms": 0.182, "formation_energy_eV_per_atom": -2.373, "structure_is_by_analogy": true}], "energy_above_that_mixture_meV_per_atom": -1}, "notes_on_the_results": {"notes": ["Through its 6 S, Gd shares edges with 3 Gd and 6 Y, and corners with 6 Y. Through its 6 S, each Y shares edges with 4 Gd and 6 Y, and corners with 4 Gd.", "The formation energy is relative to ferromagnetic hcp Gd, hcp Y (ferromagnetic in r²SCAN, unlike the real metal; the moments lower that metal by about 40 meV per Y atom) and orthorhombic S₈.", "The relaxed crystal is itself among the listed phases, one built by analogy with a form of Sm₂Y₃S₆."]}, "run_times": {"relaxation_and_ground_state": ["The learned potential PET-OMat, first guess at the structure, which DFT may not use (11 atoms): 6 s on 4 vCPUs (Intel Xeon).", "r²SCAN single point (11 atoms, 36 k-points, spin-polarised): 14 s on 4 vCPUs (Intel Xeon).", "r²SCAN single point, 20 runs (spin-polarised): from 8 s (11 atoms, 180 k-points, light settings) to 2.2 min (22 atoms, 256 k-points) on 16 vCPUs, summing to 8.8 min.", "r²SCAN relaxation, 3 runs (spin-polarised): from 31 s (11 atoms, 360 k-points, 4 steps) to 78 s (22 atoms, 90 k-points, 4 steps) on 16 vCPUs (Intel Xeon), summing to 2.7 min.", "r²SCAN single point with band energies (22 atoms, 256 k-points, bands at 149 k-points, spin-polarised): 2.4 min on 16 vCPUs (Intel Xeon).", "Together these used 3.7 vCPU-hours."]}}